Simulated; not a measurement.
{"property": "XPS core-level shifts at a defect", "host": "monoclinic ZrO₂", "formula": "ZrO2", "space_group": "P2_1/c", "defect": "F on a site of O next to Ga on a site of Zr", "symbol": "F_O–Ga_Zr(-2)", "charge": -2, "series": ["Core-level shifts of F in monoclinic ZrO₂", "Core-level shifts of Ga in monoclinic ZrO₂", "Core-level shifts of the host's atoms around a guest on a site of O next to Ga on a site of Zr in monoclinic ZrO₂"], "method": "Every value is calculated by DFT, and not measured, in the plane-wave PAW program VASP 6.6.1. The cell has 144 sites, on a lattice from r²SCAN in our DFT code, with one mean-value k-point, a cutoff of 410 eV, a finer grid for the density than usual and the PAW files F, Ga_d_GW, O and Zr_sv. The start is the lowest state of this charge in an earlier search of many sites, shapes and spins, in r²SCAN and HSE06. Its relaxation is in the meta-GGA r²SCAN, as a closed shell. That state's bonds, charges and core levels are used to choose at most three atoms, within 5.5 Å of the defect. On that structure, r²SCAN, the screened hybrid HSE06 and the GGA PBEsol give each one's binding energy as the difference of two total energies (ΔSCF), without and with a whole core hole. Its electron leaves the cell, the valence electrons relax, and the atoms and the other core electrons are held. The hole has no spin, and there is no spin–orbit coupling. Such an energy holds a constant of the PAW file, so only its shift is given, from a reference in the same supercell. Our own code aligns each cell with the perfect one by its far atoms' core levels, and takes out the potential of a charged defect's images, as Kumagai and Oba's point charges (Phys. Rev. B 89, 195205) in the crystal's calculated static permittivity. Bader charges are from critic2, with the smooth valence density summed in the whole density's basins, so they can differ from all-electron ones. The warm-ups start from neutral atoms' density, which in a charged cell draws a harmless warning from VASP's mixer (BRMIX).", "definitions": "A positive shift is to a higher binding energy. It's that between two peaks of one sample, with one Fermi level, in the limit of few defects. A defect that moves the Fermi level also moves all the peaks together, which isn't counted. A charged defect's own potential is counted, with no screening by free carriers or by a nearby defect of the other sign. The initial-state part is from the Kohn–Sham core level in the ground state, and the screening part is the rest, which is negative where the electrons screen the hole better than at the reference. The final state is the one that an SCF with a closed shell reached, and there are no satellites, widths or intensities. Few atoms lie beside a dilute defect, so a shift doesn't show that its peak could be seen. A small v is a vacancy.", "lab_check": "This method missed its lab check, whose mark was a mean miss of 25%. On 36 shifts of a host's atom with one or two known bonds changed, r²SCAN's mean miss was 0.63 eV, or 56% of the measured shifts' mean size (59% in HSE06 and 52% in PBEsol). Of the 34 that were measured at 0.3 eV or more, it gave 33 the right sign and 1 almost no shift, but it gave the smaller shift of Si–H in silicon the wrong sign. All are lines of O, C, Si, Ge or As, so no metal's line was checked, and none was measured at a lone defect in a bulk crystal. They are of the same bond at a surface, at an interface or in a film, where its strain, screening and charge differ. Our shift was too large in 13 of the 14 where our defect was charged (mostly O–H), and too small in 15 of the 22 where it was neutral. On 6 shifts between two forms of a guest, mostly in heavily doped or implanted samples, r²SCAN's mean miss was 2.55 eV (89%), with every sign right. Most of that miss is from two shifts in SiO₂ between forms of opposite charge, which it made about 2.5 times too large.", "known_error": "In our tests in r²SCAN, a cell about twice as large moved 35 shifts at 16 charged defects by a mean 0.02 eV (1.5% of their mean size) and at most 0.08, and 12 shifts at 6 neutral ones by a mean 0.04 eV (6%) and at most 0.15, at a deep defect in silicon. A cutoff of 600 eV with harder PAW files for the light elements moved 20 shifts by a mean 0.01 eV (0.7%). Like atoms' core levels in the perfect cells differ by up to 0.04 eV, and mostly by under 0.01, so a shift of under 0.1 eV means little. Searching 61 defects again, with three times the random moves, found a lower state at 7 of their 183 stable charges (4%).", "lines": [{"line": "F 1s", "atom": "F1", "which": "the defect's own F", "neighbours_in_r²SCAN": "2 Zr at 2.07 to 2.21 Å, 1 Ga at 2.34 Å and 1 O at 2.46 Å", "Bader_charge_in_r²SCAN_e": -0.8, "against": "the line of F_O(+1) in the same crystal", "shift_eV": {"r²SCAN": -1.48, "HSE06": -1.57, "PBEsol": -1.35}, "agreement_between_methods": "The three methods agree on the sign. They span 0.22 eV, or 15% of their mean size.", "parts_in_r²SCAN_eV": {"initial_state": -1.18, "screening": -0.3}, "alignment_and_images_included_in_r²SCAN_eV": -0.55, "reference_sites_in_r²SCAN": [{"neighbours": "3 Zr at 2.17 to 2.30 Å and 6 O at 2.50 to 2.80 Å", "Bader_charge_e": -0.81}]}, {"line": "Ga 2p", "atom": "Ga2", "which": "the defect's own Ga", "neighbours_in_r²SCAN": "5 O at 2.05 to 2.62 Å and 1 F at 2.34 Å", "Bader_charge_in_r²SCAN_e": 0.98, "against": "the line of Ga_Zr(-1) in the same crystal", "shift_eV": {"r²SCAN": -2.16, "HSE06": -2.39, "PBEsol": -1.95}, "agreement_between_methods": "The three methods agree on the sign. They span 0.44 eV, or 20% of their mean size.", "parts_in_r²SCAN_eV": {"initial_state": -1.73, "screening": -0.43}, "alignment_and_images_included_in_r²SCAN_eV": -0.14, "reference_sites_in_r²SCAN": [{"neighbours": "6 O at 1.93 to 2.25 Å", "Bader_charge_e": 1.99}]}, {"line": "Zr 3d", "atom": "Zr5", "which": "the Zr whose bonds the defect changes most, or one of several such, which is on or near a site of its own, 2.2 Å from the nearest part of the defect", "neighbours_in_r²SCAN": "6 O at 2.05 to 2.25 Å and 1 F at 2.21 Å", "Bader_charge_in_r²SCAN_e": 2.67, "against": "the line of Zr in the perfect crystal", "note": "With the hole the lowest empty level lies only 0.13 eV in r²SCAN and 0.06 eV in PBEsol above the highest filled one, at this k-point, and the far atoms feel only part of the charge that they do of a hole in the perfect crystal (73% in PBEsol). So some charge may have fallen towards that hole, or another final state may lie close by, and this shift is less sure.", "shift_eV": {"r²SCAN": -0.71, "HSE06": -0.7, "PBEsol": -0.62}, "agreement_between_methods": "The three methods agree on the sign. They span 0.09 eV, or 13% of their mean size.", "parts_in_r²SCAN_eV": {"initial_state": -0.22, "screening": -0.49}, "alignment_and_images_included_in_r²SCAN_eV": -0.37, "reference_sites_in_r²SCAN": [{"neighbours": "7 O at 2.05 to 2.27 Å", "Bader_charge_e": 2.67}]}], "structure_in_r²SCAN": {"shape": "One F lies on a 3-fold site of O, with 2 Zr at 2.07 to 2.21 Å, 1 Ga at 2.34 Å and 1 O at 2.46 Å. One Ga lies on a 7-fold site of Zr, with 5 O at 2.05 to 2.62 Å and 1 F at 2.34 Å. Those two atoms are 2.34 Å apart. The site of O that holds F is of kind 2 of 2, which has 3 Zr at 2.05 to 2.16 Å in the perfect crystal.", "largest_force_eV_per_Å": 0.03, "triplet_above_the_closed_shell_at_this_structure_and_k_point_eV": 1.06, "nearest_and_most_shifted_atoms": {"columns": "atom, x, y and z (Å from the defect's middle), Bader charge (e), and initial-state shift (eV; F 1s, Ga 2p, O 1s and Zr 3d) from its own site in the perfect crystal, or for one of the defect's own atoms from its reference", "rows": ["F1 -0.592 -0.931 0.396 -0.80 -1.18", "Ga2 0.592 0.931 -0.396 +0.98 -1.73", "O3 -1.192 1.888 -0.698 -1.29 -0.51", "Zr4 -2.365 -1.951 0.088 +2.66 -0.15", "Zr5 0.276 -1.463 2.353 +2.67 -0.22", "O6 -0.132 0.040 -2.372 -1.28 -0.61", "O7 1.881 2.411 -1.616 -1.33 -0.49", "O8 1.451 2.373 1.236 -1.32 -0.65", "O9 -1.508 -2.567 1.989 -1.31 -0.34", "O10 2.464 -0.519 -1.506 -1.33 -0.88", "O11 1.904 -0.478 1.512 -1.32 -0.76", "O12 -1.096 -3.395 -0.622 -1.31 -0.23", "O13 -0.960 0.045 3.000 -1.31 -0.25", "O14 1.294 -3.015 1.085 -1.36 -0.31", "O15 -2.926 -0.422 -1.314 -1.37 -0.21", "O16 -3.335 -0.334 1.312 -1.37 -0.19", "Zr17 -1.787 1.177 -2.540 +2.64 -0.55", "Zr18 1.112 -1.402 -2.959 +2.63 -0.59", "Zr19 -2.262 3.350 0.090 +2.63 -0.50"]}, "references": {"F_O(+1)": "One F lies on a 3-fold site of O, with 3 Zr at 2.17 to 2.30 Å and 6 O at 2.50 to 2.80 Å. The site of O that holds F is of kind 2 of 2, which has 3 Zr at 2.05 to 2.16 Å in the perfect crystal.", "Ga_Zr(-1)": "One Ga lies on a 7-fold site of Zr, with 6 O at 1.93 to 2.25 Å."}, "primitive_cell_Å": ["5.1534 0.0000 -0.0098", "0.0000 5.2249 0.0000", "-0.8617 0.0000 5.2606"], "supercell_matrix": [[-1, -2, -1], [1, -2, 1], [-2, 1, 1]], "nearest_image_Å": 12.5}, "run_times": ["r²SCAN relaxation in VASP, with core levels and a triplet's single point, 3 runs (144 atoms): 1,175 to 1,290 s each on 16 vCPUs (AMD EPYC).", "r²SCAN relaxation of the perfect cell in VASP, with core levels (144 atoms): 244 s on 16 vCPUs (Intel Xeon).", "r²SCAN single point in VASP, and its Bader charges in critic2, 4 runs (144 atoms): 296 to 491 s each on 16 vCPUs (AMD EPYC).", "r²SCAN single points without a core hole and with each, in VASP, from a semilocal warm-up, 5 runs (144 atoms): 432 to 3,089 s each on 16 vCPUs (AMD EPYC, Intel Xeon).", "HSE06 single point without a core hole, in VASP, from a semilocal warm-up, 4 runs (144 atoms): 681 to 1,451 s each on 16 vCPUs (AMD EPYC, Intel Xeon).", "HSE06 single point with a core hole, in VASP, from a semilocal warm-up, 8 runs (144 atoms): 877 to 18,129 s each on 16 vCPUs (AMD EPYC, Intel Xeon).", "PBEsol single points without a core hole and with each, in VASP, from a semilocal warm-up, 5 runs (144 atoms): 218 to 1,188 s each on 16 vCPUs (AMD EPYC).", "PBEsol single point without a core hole, in VASP, from a semilocal warm-up (144 atoms): 203 s on 16 vCPUs (AMD EPYC)."]}